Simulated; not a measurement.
{"formula": "BiVO4", "space_group": "I4_1/amd", "property": "spin–orbit splittings at the band edges", "method": {"name": "r²SCAN with spin–orbit coupling", "program": "dft", "known_error": "In our tests on 11 semiconductors with no atom heavier than tellurium, r²SCAN's split-off energies were typically 5% under the measured ones (in Carrier and Wei, arXiv:cond-mat/0403409), while its gaps are usually too narrow, and its spin splittings have had only one test against measurement (Sakano et al., arXiv:1205.3005)."}, "notes": ["The bands, and so the gap, were made self-consistent with spin–orbit coupling, with no atom moved.", "The crystal has an inversion, which with time reversal keeps every level twofold, so no band's spins are split.", "Coordinates of k are in the reciprocal axes of the conventional cell.", "The remaining notes are on the crystal's structure and ground state.", "With spin–orbit coupling a gap in r²SCAN is usually too narrow, so it needn't be nearer the real one than the gap without."], "structure": {"origin_choice": 2, "cell": {"a": 7.303, "c": 6.441}, "sites": [["Bi", "4a", 0, 0.75, 0.125], ["V", "4b", 0, 0.25, 0.375], ["O", "16h", 0, 0.069, 0.2059]], "relaxed_in": "r²SCAN", "starting_structure": "a measured one from the Crystallography Open Database"}, "values": {"r²SCAN_gap_without_the_coupling_eV": 2.87, "r²SCAN_gap_with_the_coupling_eV": 2.66, "valence_top_at": "near k = (0, 0, 0.67)", "conduction_bottom_at": "near k = (0, 0, 0.65)", "valence_spin_splitting_meV": 0, "valence_spin_splitting_coefficient_α_eV_Å": 0, "conduction_spin_splitting_meV": 0, "conduction_spin_splitting_coefficient_α_eV_Å": 0}, "ground_state": {"method": "r²SCAN", "program": "dft", "energy_above_hull_meV_per_atom": 0, "magnetic_order": "none"}, "notes_on_the_results": {"notes": ["Without the coupling, neither edge is a threefold level that lies clear of the other bands, so no split-off energy is given.", "The remaining notes are on the crystal's structure and ground state.", "Without spin–orbit coupling, a wide gap in r²SCAN of an oxide of Bi is typically within about 10% of the measured edge of absorption."]}, "run_times": {"this_property": ["r²SCAN+SOC single point with band energies (12 atoms, 4×4×4 k-mesh, with a search for the band edges): 51 s on 16 vCPUs (AMD EPYC)."]}}